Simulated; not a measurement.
{"title": "Bi dissolved in ZrN", "series": ["Bi in conducting nitrides, on a metal's site", "Bi in conducting nitrides, on a non-metal's site", "Guests in ZrN, on the N site", "Guests in ZrN, on the Zr site"], "method": "Plane-wave PAW DFT in our DFT code, in a neutral periodic cell of the ideal crystal, of fixed size, at 0 K, with no zero-point energy or spin–orbit coupling. The learned potential PET-OMat-S 1.0 proposed starting structures, and gives none of the values. r²SCAN relaxed them with quicker settings: a 2×2×2 k-mesh, a smearing of 0.2 eV, coarser grids, larger cores for a host's late metals, and plane waves that fade out around 390 eV. r²SCAN's energies are single points at those structures, on a 6×6×6 mesh (interpolated from a coarser one) with that cutoff at 510 eV and a search for lower electronic and magnetic states, and are extrapolated from a smearing of 0.1 eV to none. PBEsol, RPBE and optB86b-vdW gave single points on the coarse mesh, with spin only where r²SCAN has moments and with those structures stretched to each one's own lattice, and take r²SCAN's correction for the mesh.", "definitions": "A solution energy is that of putting one guest atom in the crystal, and is positive where that costs energy. The guest comes from rhombohedral Bi. A removed host atom goes to a reservoir at either of two limits. Each is where the host meets that pure element (hexagonal close-packed Zr; N₂ gas) or, if that comes first, where the other element's vacancies cost nothing. Each method has its own limits, which are named as in r²SCAN. These are outer bounds, which ignore antisites, the host's other compounds and any that the guest would form. A relaxation volume is by how much the defect would swell a free crystal, from the cell's pressure. The strain energy is roughly what that swelling would take off the solution energy, and hasn't been taken off. A route's highest saddle includes the making of any vacancy, and so is its activation energy in equilibrium, along its easiest direction. Routes and sites that aren't listed aren't compared, and may be lower.", "known_errors": "These solution energies haven't been checked against measurements. In compounds, activation energies were on average 51% off the measured ones, and 9 of 10 were too high. That misses our mark for the values. In tests, a final mesh 1.6 times as dense moved 9 solution energies by 0.03 eV on average (0.9% of their size, and 0.06 eV at most). Cells of twice the size moved 15 solution energies by 0.05 eV on average (1.4% of their size, and 0.19 eV at most). VASP in our DFT code's place moved 9 solution energies by 0.01 eV on average (0.3% of their size, and 0.03 eV at most).", "host": {"name": "ZrN", "structure": "rock salt", "space_group": "Fm-3m (225)", "r²SCAN lattice constants, Å": [4.586, 4.586, 4.586], "r²SCAN bulk modulus, GPa": 262, "supercell": "128 sites, at least 12.97 Å from their images", "formation energy, eV per atom": {"r²SCAN": -1.94, "PBEsol": -1.94, "RPBE": -1.54, "optB86b-vdW": -1.95}, "r²SCAN mean Bader charges, e": {"Zr": 1.98, "N": -1.98}, "r²SCAN chemical potentials, in eV from the pure elements'": {"Zr-rich (where N vacancies cost nothing)": {"Zr": -0.4, "N": -3.48}, "N-rich (where Zr vacancies cost nothing)": {"Zr": -2.62, "N": -1.26}}}, "sites": {"on the Zr site": {"solution energy, eV": {"against pure Zr": {"r²SCAN": 7.67, "PBEsol": 7.39, "RPBE": 7.1, "optB86b-vdW": 7.35}, "Zr-rich (where N vacancies cost nothing)": {"r²SCAN": 7.26, "PBEsol": 6.92, "RPBE": 6.64, "optB86b-vdW": 6.96}, "N-rich (where Zr vacancies cost nothing)": {"r²SCAN": 5.05, "PBEsol": 3.95, "RPBE": 4.67, "optB86b-vdW": 4.14}}, "agreement": "r²SCAN, PBEsol, RPBE and optB86b-vdW put its value against pure Zr from 7.10 to 7.67 eV, a spread of 7% of r²SCAN's value.", "in r²SCAN": {"guest's nearest atoms' distances, Å": {"N": [2.39, 2.39, 2.39, 2.39, 2.39, 2.39]}, "guest's Bader charge, e": 1.52, "guest's Bader volume, Å³": 15.5, "guest's moment, μB": 0.0, "relaxation volume, Å³": 8.7, "those distances in the perfect crystal, Å": {"N": [2.29, 2.29, 2.29, 2.29, 2.29, 2.29]}, "guest's distance from the site, Å": 0.0, "largest move of a host atom, Å": 0.1, "strain energy of the fixed cell, eV": 0.04, "atoms around the guest (x y z from it, Å)": "N 0.00 0.01 2.39; N -2.39 0.00 0.00; N 0.00 -2.39 0.00; N 0.00 0.00 -2.39; N 2.39 0.00 0.00; N 0.00 2.39 0.00; Zr -2.32 0.00 2.32; Zr 2.32 0.00 -2.32; Zr 0.00 -2.32 2.32; Zr 0.00 2.33 -2.32; Zr 2.33 -2.32 0.00; Zr -2.32 2.33 0.00; Zr -2.33 0.00 -2.33; Zr -2.33 -2.33 0.00; Zr 2.33 0.00 2.33; Zr 0.00 -2.33 -2.33; Zr 0.00 2.33 2.33; Zr 2.33 2.33 0.00"}}, "on the N site": {"solution energy, eV": {"against pure N": {"r²SCAN": 11.44, "PBEsol": 11.31, "RPBE": 10.5, "optB86b-vdW": 11.29}, "Zr-rich (where N vacancies cost nothing)": {"r²SCAN": 7.97, "PBEsol": 7.91, "RPBE": 7.87, "optB86b-vdW": 7.78}, "N-rich (where Zr vacancies cost nothing)": {"r²SCAN": 10.18, "PBEsol": 10.88, "RPBE": 9.84, "optB86b-vdW": 10.6}}, "agreement": "r²SCAN, PBEsol, RPBE and optB86b-vdW put its value against pure N from 10.50 to 11.44 eV, a spread of 8% of r²SCAN's value.", "in r²SCAN": {"guest's nearest atoms' distances, Å": {"Zr": [2.6, 2.6, 2.6, 2.6, 2.6, 2.6], "N": [3.29, 3.29, 3.29, 3.29, 3.3, 3.3, 3.3, 3.3, 3.3, 3.3, 3.3, 3.3]}, "guest's Bader charge, e": -1.3, "guest's Bader volume, Å³": 23.6, "guest's moment, μB": 0.0, "relaxation volume, Å³": 27.0, "those distances in the perfect crystal, Å": {"Zr": [2.29, 2.29, 2.29, 2.29, 2.29, 2.29]}, "guest's distance from the site, Å": 0.0, "largest move of a host atom, Å": 0.31, "strain energy of the fixed cell, eV": 0.39, "atoms around the guest (x y z from it, Å)": "Zr 2.60 0.00 0.00; Zr 0.00 2.60 0.00; Zr 0.00 0.00 2.60; Zr 0.00 -2.60 0.00; Zr -2.60 0.00 0.00; Zr 0.00 0.00 -2.60; N 2.33 2.33 0.00; N 0.00 2.33 2.33; N -2.33 0.00 -2.33; N 2.33 -0.01 2.33; N 0.00 -2.33 -2.33; N -2.33 -2.33 0.00; N 0.00 2.33 -2.33; N 2.33 0.00 -2.33; N -2.33 2.33 0.00; N -2.33 0.00 2.33; N 2.33 -2.33 0.00; N 0.00 -2.33 2.33"}}}, "compared": {"Zr-rich (where N vacancies cost nothing)": {"lowest of these sites": {"r²SCAN": "Zr site", "PBEsol": "Zr site", "RPBE": "Zr site", "optB86b-vdW": "Zr site"}, "each route's highest saddle over the guest on its lowest site, eV": {"by Zr vacancies": {"r²SCAN": 6.15, "PBEsol": 7.05, "RPBE": 5.62, "optB86b-vdW": 6.8}, "by N vacancies": {"r²SCAN": 3.5, "PBEsol": 3.9, "RPBE": 3.77, "optB86b-vdW": 3.69}}, "lowest of these routes": {"r²SCAN": "by N vacancies", "PBEsol": "by N vacancies", "RPBE": "by N vacancies", "optB86b-vdW": "by N vacancies"}}, "N-rich (where Zr vacancies cost nothing)": {"lowest of these sites": {"r²SCAN": "Zr site", "PBEsol": "Zr site", "RPBE": "Zr site", "optB86b-vdW": "Zr site"}, "each route's highest saddle over the guest on its lowest site, or in a pair with a vacancy where that lies lower, eV": {"by Zr vacancies": {"r²SCAN": 4.24, "PBEsol": 4.39, "RPBE": 3.95, "optB86b-vdW": 4.29}, "by N vacancies": {"r²SCAN": 10.46, "PBEsol": 13.13, "RPBE": 9.98, "optB86b-vdW": 12.45}}, "such a pair's depth under the lowest site, with its vacancy paid for and with no clusters, eV": {"on Zr sites": {"r²SCAN": 0.3, "PBEsol": 0.31, "RPBE": 0.3, "optB86b-vdW": 0.3}}, "lowest of these routes": {"r²SCAN": "by Zr vacancies", "PBEsol": "by Zr vacancies", "RPBE": "by Zr vacancies", "optB86b-vdW": "by Zr vacancies"}}}, "run_times": ["r²SCAN relaxation of the perfect supercell, in our DFT code (128 atoms): 57 s on 16 vCPUs (AMD EPYC).", "r²SCAN single points at the full cutoff, on the fine mesh with a search for lower electronic states, and on the coarse mesh, in our DFT code (128 atoms): 1,172 s on 16 vCPUs (Intel Xeon).", "single points in PBEsol, RPBE, optB86b-vdW, in our DFT code (128 atoms): 121 s on 8 vCPUs (AMD EPYC).", "relaxations of a reference crystal or molecule in each functional, in our DFT code, 8 runs (2 to 6 atoms): 6 to 62 s each on 8 vCPUs (AMD EPYC).", "a search for single sites' forms with the learned potential PET-OMat-S 1.0, which only proposes structures, 2 runs (128 atoms): 51 to 77 s each on 4 vCPUs (AMD EPYC).", "r²SCAN relaxations of one site, in our DFT code, 2 runs (128 atoms): 89 to 107 s each on 8 vCPUs (AMD EPYC 9755).", "r²SCAN single points at the full cutoff, on the fine mesh with a search for lower electronic states, and on the coarse mesh, in our DFT code, 2 runs (128 atoms): 37 to 41 s each on one H100.", "single points in PBEsol, RPBE, optB86b-vdW, in our DFT code, 2 runs (128 atoms): 11 to 15 s each on one H100."]}